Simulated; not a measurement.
{"material": "amorphous Al₀.₆Mg₀.₄O₁.₃ on GaN", "family": "amorphous insulators on GaN and silicon carbide", "design": {"channel": "GaN", "host": "Al", "guest": "Mg", "share": 0.4, "nitrogen": 0}, "what": "one periodic stack of amorphous Al₀.₆Mg₀.₄O₁.₃ and GaN(0001), with two interfaces", "formula": "Al34Ga120Mg23H18N120O83", "method": "Quenched from the melt with the learned potential PET-MAD, and partly relaxed in r²SCAN with the channel's inner planes held. The barriers use this stack's line-up, HSE06 edges for the channel, and dielectric-dependent PBE0 edges for the vibrating glass. The channel is two mirrored halves, whose backs are capped with hydrogen and face each other across a gap.", "check_against_measurements": {"summary": "Barriers for holes were compared with 18 photoemission values from three groups, mostly of simple oxides on GaN. A change of insulator within one group's values was 0.63 eV off, against 1.03 eV for predicting no change, but among the metal oxides alone it was hardly better than predicting no change. Barriers for electrons failed the same check (1.6 eV off, no better than no change), and oxynitrides, the interface's own dipole and the other properties are unchecked.", "properties": {"barrier for holes": {"bar": "missed, with an error in a change of 0.63 eV, where 0.5 was allowed and predicting no change gives 1.03", "least_change_taken_as_resolved": "0.65 eV"}}, "failed": {"barrier for electrons": "an error in a change of 1.63 eV, against a bar of 0.50 and 1.60 for predicting no change"}}, "known_limit": "Against 12 measured cases on GaN and SiC, ten of this method's conduction edges were within about 0.8 eV, as often high as low. MgO's was about 3 eV too low, and that of an oxide of Al and Ti 1.5 eV too high. So a change in the barrier for electrons between insulators was no better than predicting none.", "caveats": ["By our own rule, a cell is partly crystallised if its cations' strongest Bragg peak is over half a perfect crystal's. Glassy ones have 0.15 to 0.4 of it, and some lie between.", "The hybrid's gaps of these glasses can miss those of real films by about 2 eV either way. Silica's is 9.9 eV against a measured 8.9 (Afanas'ev and Stesmans, 2000), and MgO's barriers on GaN are 2.3 eV for holes and 0.1 for electrons, against a measured 1.2 and 2.8 (Supardan and colleagues, 2019)."], "against_photoemission": "This very pair wasn't compared. In the check's Al₂O₃ on GaN, the insulator's conduction edge over the channel's valence edge is 0.13 eV above the median of 3 series of measurements (whose values span 0.8 eV), and the barrier for holes is within 0.1 eV of the median of 2 series of measurements (whose values span 0.8 eV). In the check's Al₀.₆₄Ti₀.₃₆O₁.₆₈ on GaN, the insulator's conduction edge over the channel's valence edge is 1.55 eV above one group's measured value, and the barrier for holes is 0.66 eV above one group's measured value. This design may miss by another amount.", "quench_ps": 13.8, "partly_crystallised": false, "strongest_bragg_peak_of_the_cations": 0.368, "barriers_ev": {"electrons": 1.578, "holes": 2.118}, "r2scan_gap_at_one_k_point_ev": 2.099, "largest_force_left_ev_angstrom": 0.161, "structure_from_learned_potential": {"lattice_angstrom": [[9.567, 5.524, 0.0], [-9.567, 5.524, 0.0], [0.0, 0.0, 45.954]], "sites_fractional": [["Ga", 0.0044, 0.5057, 0.6113], ["Ga", 0.1753, 0.8401, 0.6114], ["Ga", 0.0013, 0.0017, 0.6116], ["Ga", 0.1724, 0.3397, 0.6096], ["Ga", 0.3392, 0.6693, 0.611], ["Ga", 0.3369, 0.1689, 0.6087], ["Ga", 0.502, 0.5011, 0.6096], ["Ga", 0.6693, 0.8341, 0.612], ["Ga", 0.5054, 0.0046, 0.6114], ["Ga", 0.6725, 0.3343, 0.6092], ["Ga", 0.839, 0.6688, 0.6115], ["Ga", 0.8358, 0.1679, 0.6092], ["N", 0.172, 0.6716, 0.5973], ["N", 0.3389, 0.0032, 0.5962], ["N", 0.1685, 0.1696, 0.5968], ["N", 0.3375, 0.5035, 0.5956], ["N", 0.5035, 0.8372, 0.5975], ["N", 0.5047, 0.3354, 0.5962], ["N", 0.6708, 0.6671, 0.5969], ["N", 0.8364, 0.001, 0.5966], ["N", 0.6696, 0.1673, 0.5956], ["N", 0.838, 0.5027, 0.5964], ["N", 0.0061, 0.8371, 0.5975], ["N", 0.004, 0.3377, 0.5969], ["Ga", 0.1675, 0.6675, 0.5546], ["Ga", 0.3341, 0.9997, 0.554], ["Ga", 0.1663, 0.1666, 0.5541], ["Ga", 0.3339, 0.5006, 0.5536], ["Ga", 0.5006, 0.834, 0.5547], ["Ga", 0.5008, 0.334, 0.5538], ["Ga", 0.6677, 0.6671, 0.5545], ["Ga", 0.8334, 0.9995, 0.5543], ["Ga", 0.6666, 0.1662, 0.5536], ["Ga", 0.8343, 0.5007, 0.5541], ["Ga", 0.0009, 0.8339, 0.5547], ["Ga", 0.0004, 0.3342, 0.5542], ["N", 0.0, 0.5, 0.5401], ["N", 0.1667, 0.8333, 0.5401], ["N", 0.0, 0.0, 0.5401], ["N", 0.1667, 0.3333, 0.5401], ["N", 0.3333, 0.6667, 0.5401], ["N", 0.3333, 0.1667, 0.5401], ["N", 0.5, 0.5, 0.5401], ["N", 0.6667, 0.8333, 0.5401], ["N", 0.5, 0.0, 0.5401], ["N", 0.6667, 0.3333, 0.5401], ["N", 0.8333, 0.6667, 0.5401], ["N", 0.8333, 0.1667, 0.5401], ["Ga", 0.0, 0.5, 0.4975], ["Ga", 0.1667, 0.8333, 0.4975], ["Ga", 0.0, 0.0, 0.4975], ["Ga", 0.1667, 0.3333, 0.4975], ["Ga", 0.3333, 0.6667, 0.4975], ["Ga", 0.3333, 0.1667, 0.4975], ["Ga", 0.5, 0.5, 0.4975], ["Ga", 0.6667, 0.8333, 0.4975], ["Ga", 0.5, 0.0, 0.4975], ["Ga", 0.6667, 0.3333, 0.4975], ["Ga", 0.8333, 0.6667, 0.4975], ["Ga", 0.8333, 0.1667, 0.4975], ["N", 0.1667, 0.6667, 0.4836], ["N", 0.3333, 1.0, 0.4836], ["N", 0.1667, 0.1667, 0.4836], ["N", 0.3333, 0.5, 0.4836], ["N", 0.5, 0.8333, 0.4836], ["N", 0.5, 0.3333, 0.4836], ["N", 0.6667, 0.6667, 0.4836], ["N", 0.8333, 1.0, 0.4836], ["N", 0.6667, 0.1667, 0.4836], ["N", 0.8333, 0.5, 0.4836], ["N", 0.0, 0.8333, 0.4836], ["N", 1.0, 0.3333, 0.4836], ["Ga", 0.1667, 0.6667, 0.441], ["Ga", 0.3333, 1.0, 0.441], ["Ga", 0.1667, 0.1667, 0.441], ["Ga", 0.3333, 0.5, 0.441], ["Ga", 0.5, 0.8333, 0.441], ["Ga", 0.5, 0.3333, 0.441], ["Ga", 0.6667, 0.6667, 0.441], ["Ga", 0.8333, 1.0, 0.441], ["Ga", 0.6667, 0.1667, 0.441], ["Ga", 0.8333, 0.5, 0.441], ["Ga", 0.0, 0.8333, 0.441], ["Ga", 1.0, 0.3333, 0.441], ["N", 0.0, 0.5, 0.4271], ["N", 0.1667, 0.8333, 0.4271], ["N", 0.0, 0.0, 0.4271], ["N", 0.1667, 0.3333, 0.4271], ["N", 0.3333, 0.6667, 0.4271], ["N", 0.3333, 0.1667, 0.4271], ["N", 0.5, 0.5, 0.4271], ["N", 0.6667, 0.8333, 0.4271], ["N", 0.5, 0.0, 0.4271], ["N", 0.6667, 0.3333, 0.4271], ["N", 0.8333, 0.6667, 0.4271], ["N", 0.8333, 0.1667, 0.4271], ["Ga", 0.0, 0.5, 0.3845], ["Ga", 0.1667, 0.8333, 0.3845], ["Ga", 0.0, 0.0, 0.3845], ["Ga", 0.1667, 0.3333, 0.3845], ["Ga", 0.3333, 0.6667, 0.3845], ["Ga", 0.3333, 0.1667, 0.3845], ["Ga", 0.5, 0.5, 0.3845], ["Ga", 0.6667, 0.8333, 0.3845], ["Ga", 0.5, 0.0, 0.3845], ["Ga", 0.6667, 0.3333, 0.3845], ["Ga", 0.8333, 0.6667, 0.3845], ["Ga", 0.8333, 0.1667, 0.3845], ["N", 0.1667, 0.6667, 0.3706], ["N", 0.3333, 1.0, 0.3706], ["N", 0.1667, 0.1667, 0.3706], ["N", 0.3333, 0.5, 0.3706], ["N", 0.5, 0.8333, 0.3706], ["N", 0.5, 0.3333, 0.3706], ["N", 0.6667, 0.6667, 0.3706], ["N", 0.8333, 1.0, 0.3706], ["N", 0.6667, 0.1667, 0.3706], ["N", 0.8333, 0.5, 0.3706], ["N", 0.0, 0.8333, 0.3706], ["N", 1.0, 0.3333, 0.3706], ["H", 0.3333, 1.0, 0.3484], ["H", 0.1667, 0.1667, 0.3484], ["H", 0.3333, 0.5, 0.3484], ["H", 0.5, 0.8333, 0.3484], ["H", 0.6667, 0.6667, 0.3484], ["H", 0.6667, 0.1667, 0.3484], ["H", 0.8333, 0.5, 0.3484], ["H", 0.0, 0.8333, 0.3484], ["H", 1.0, 0.3333, 0.3484], ["Ga", 0.0005, 0.5009, 0.0077], ["Ga", 0.1709, 0.8448, 0.9983], ["Ga", 0.003, 0.0028, 0.0009], ["Ga", 0.1719, 0.3321, 0.0032], ["Ga", 0.3293, 0.6618, 0.9977], ["Ga", 0.3377, 0.1715, 0.0016], ["Ga", 0.5055, 0.5029, 0.0016], ["Ga", 0.6661, 0.8313, 0.9996], ["Ga", 0.5046, 0.9998, 0.9984], ["Ga", 0.6658, 0.3331, 0.0004], ["Ga", 0.8379, 0.6695, 0.9972], ["Ga", 0.8379, 0.1647, 0.9993], ["N", 0.1675, 0.6715, 0.0124], ["N", 0.3409, 0.0026, 0.014], ["N", 0.1696, 0.1666, 0.0162], ["N", 0.3367, 0.5028, 0.0143], ["N", 0.4953, 0.8293, 0.0128], ["N", 0.5036, 0.3366, 0.0155], ["N", 0.6753, 0.6712, 0.0141], ["N", 0.8332, 0.9984, 0.0142], ["N", 0.6715, 0.1675, 0.0128], ["N", 0.8336, 0.5016, 0.0137], ["N", 0.0004, 0.8328, 0.0131], ["N", 0.0004, 0.3331, 0.0145], ["Ga", 0.1696, 0.67, 0.0566], ["Ga", 0.3349, 0.0005, 0.0562], ["Ga", 0.1672, 0.166, 0.0576], ["Ga", 0.3347, 0.5013, 0.0567], ["Ga", 0.4995, 0.8331, 0.0557], ["Ga", 0.4999, 0.3335, 0.0571], ["Ga", 0.6686, 0.6682, 0.0563], ["Ga", 0.8331, 0.9992, 0.0564], ["Ga", 0.6669, 0.1662, 0.0559], ["Ga", 0.8312, 0.5006, 0.0571], ["Ga", 0.9997, 0.8327, 0.0558], ["Ga", 0.9992, 0.3311, 0.0576], ["N", 0.0, 0.5, 0.0704], ["N", 0.1667, 0.8333, 0.0704], ["N", 0.0, 0.0, 0.0704], ["N", 0.1667, 0.3333, 0.0704], ["N", 0.3333, 0.6667, 0.0704], ["N", 0.3333, 0.1667, 0.0704], ["N", 0.5, 0.5, 0.0704], ["N", 0.6667, 0.8333, 0.0704], ["N", 0.5, 0.0, 0.0704], ["N", 0.6667, 0.3333, 0.0704], ["N", 0.8333, 0.6667, 0.0704], ["N", 0.8333, 0.1667, 0.0704], ["Ga", 0.0, 0.5, 0.113], ["Ga", 0.1667, 0.8333, 0.113], ["Ga", 0.0, 0.0, 0.113], ["Ga", 0.1667, 0.3333, 0.113], ["Ga", 0.3333, 0.6667, 0.113], ["Ga", 0.3333, 0.1667, 0.113], ["Ga", 0.5, 0.5, 0.113], ["Ga", 0.6667, 0.8333, 0.113], ["Ga", 0.5, 0.0, 0.113], ["Ga", 0.6667, 0.3333, 0.113], ["Ga", 0.8333, 0.6667, 0.113], ["Ga", 0.8333, 0.1667, 0.113], ["N", 0.1667, 0.6667, 0.127], ["N", 0.3333, 1.0, 0.127], ["N", 0.1667, 0.1667, 0.127], ["N", 0.3333, 0.5, 0.127], ["N", 0.5, 0.8333, 0.127], ["N", 0.5, 0.3333, 0.127], ["N", 0.6667, 0.6667, 0.127], ["N", 0.8333, 1.0, 0.127], ["N", 0.6667, 0.1667, 0.127], ["N", 0.8333, 0.5, 0.127], ["N", 0.0, 0.8333, 0.127], ["N", 1.0, 0.3333, 0.127], ["Ga", 0.1667, 0.6667, 0.1696], ["Ga", 0.3333, 1.0, 0.1696], ["Ga", 0.1667, 0.1667, 0.1696], ["Ga", 0.3333, 0.5, 0.1696], ["Ga", 0.5, 0.8333, 0.1696], ["Ga", 0.5, 0.3333, 0.1696], ["Ga", 0.6667, 0.6667, 0.1696], ["Ga", 0.8333, 1.0, 0.1696], ["Ga", 0.6667, 0.1667, 0.1696], ["Ga", 0.8333, 0.5, 0.1696], ["Ga", 0.0, 0.8333, 0.1696], ["Ga", 1.0, 0.3333, 0.1696], ["N", 0.0, 0.5, 0.1835], ["N", 0.1667, 0.8333, 0.1835], ["N", 0.0, 0.0, 0.1835], ["N", 0.1667, 0.3333, 0.1835], ["N", 0.3333, 0.6667, 0.1835], ["N", 0.3333, 0.1667, 0.1835], ["N", 0.5, 0.5, 0.1835], ["N", 0.6667, 0.8333, 0.1835], ["N", 0.5, 0.0, 0.1835], ["N", 0.6667, 0.3333, 0.1835], ["N", 0.8333, 0.6667, 0.1835], ["N", 0.8333, 0.1667, 0.1835], ["Ga", 0.0, 0.5, 0.2261], ["Ga", 0.1667, 0.8333, 0.2261], ["Ga", 0.0, 0.0, 0.2261], ["Ga", 0.1667, 0.3333, 0.2261], ["Ga", 0.3333, 0.6667, 0.2261], ["Ga", 0.3333, 0.1667, 0.2261], ["Ga", 0.5, 0.5, 0.2261], ["Ga", 0.6667, 0.8333, 0.2261], ["Ga", 0.5, 0.0, 0.2261], ["Ga", 0.6667, 0.3333, 0.2261], ["Ga", 0.8333, 0.6667, 0.2261], ["Ga", 0.8333, 0.1667, 0.2261], ["N", 0.1667, 0.6667, 0.24], ["N", 0.3333, 1.0, 0.24], ["N", 0.1667, 0.1667, 0.24], ["N", 0.3333, 0.5, 0.24], ["N", 0.5, 0.8333, 0.24], ["N", 0.5, 0.3333, 0.24], ["N", 0.6667, 0.6667, 0.24], ["N", 0.8333, 1.0, 0.24], ["N", 0.6667, 0.1667, 0.24], ["N", 0.8333, 0.5, 0.24], ["N", 0.0, 0.8333, 0.24], ["N", 1.0, 0.3333, 0.24], ["H", 0.3333, 1.0, 0.2622], ["H", 0.1667, 0.1667, 0.2622], ["H", 0.3333, 0.5, 0.2622], ["H", 0.5, 0.8333, 0.2622], ["H", 0.6667, 0.6667, 0.2622], ["H", 0.6667, 0.1667, 0.2622], ["H", 0.8333, 0.5, 0.2622], ["H", 0.0, 0.8333, 0.2622], ["H", 1.0, 0.3333, 0.2622], ["O", 0.098, 0.5212, 0.8672], ["Al", 0.2279, 0.8367, 0.7186], ["O", 0.105, 0.2565, 0.8638], ["Al", 0.5705, 0.5153, 0.7229], ["O", 0.2032, 0.8607, 0.6524], ["Al", 0.6265, 0.4972, 0.8171], ["O", 0.4776, 0.3458, 0.7406], ["Al", 0.3469, 0.1712, 0.721], ["O", 0.3442, 0.7586, 0.8933], ["Mg", 0.5078, 0.172, 0.9423], ["O", 0.803, 0.1746, 0.7537], ["Al", 0.0224, 0.3441, 0.8797], ["Mg", 0.4989, 0.6589, 0.9395], ["O", 0.3344, 0.1662, 0.6493], ["Al", 0.343, 0.506, 0.6677], ["Mg", 0.2925, 0.8482, 0.9296], ["Al", 0.9315, 0.6774, 0.9207], ["O", 0.1681, 0.048, 0.8574], ["O", 0.1843, 0.8871, 0.9596], ["Al", 0.0584, 0.9755, 0.7635], ["O", 0.3383, 0.0522, 0.8057], ["O", 0.3466, 0.1772, 0.9623], ["Mg", 0.5567, 0.7101, 0.7704], ["O", 0.8513, 0.6675, 0.6515], ["Al", 0.5919, 0.9297, 0.8181], ["Mg", 0.1819, 0.673, 0.6695], ["O", 0.8709, 0.4208, 0.8187], ["Al", 0.4262, 0.1587, 0.8871], ["Al", 0.771, 0.008, 0.7635], ["O", 0.6748, 0.6609, 0.7458], ["O", 0.3759, 0.2889, 0.8823], ["O", 0.4812, 0.5915, 0.7008], ["Al", 0.8318, 0.8076, 0.7328], ["O", 0.6153, 0.8848, 0.7481], ["O", 0.0139, 0.9613, 0.8014], ["Mg", 0.9849, 0.6341, 0.7427], ["O", 0.4315, 0.0676, 0.857], ["O", 0.0095, 0.5124, 0.6517], ["O", 0.4325, 0.8635, 0.7989], ["O", 0.5415, 0.5337, 0.9629], ["Al", 0.6598, 0.4946, 0.9459], ["O", 0.9813, 0.8062, 0.7477], ["Al", 0.2088, 0.461, 0.9377], ["O", 0.9938, 0.2226, 0.7017], ["O", 0.5013, 0.0966, 0.753], ["O", 0.3634, 0.8019, 0.7065], ["O", 0.5109, 0.0403, 0.6517], ["Mg", 0.3662, 0.2599, 0.7797], ["Al", 0.0263, 0.1795, 0.9423], ["Al", 0.384, 0.9723, 0.7773], ["O", 0.2306, 0.1047, 0.7542], ["Mg", 0.817, 0.9876, 0.6727], ["Mg", 0.5406, 0.1982, 0.8244], ["O", 0.8581, 0.8721, 0.8507], ["Al", 0.4663, 0.7266, 0.8751], ["O", 0.6027, 0.2292, 0.8982], ["Mg", 0.5415, 0.9751, 0.7239], ["O", 0.5371, 0.0163, 0.9568], ["Al", 0.6872, 0.9986, 0.9439], ["O", 0.6687, 0.1168, 0.8214], ["O", 0.5965, 0.4686, 0.9099], ["O", 0.6308, 0.4216, 0.8512], ["Mg", 0.9977, 0.3409, 0.6677], ["O", 0.4819, 0.4866, 0.6502], ["O", 0.5661, 0.3403, 0.7963], ["O", 0.1541, 0.7956, 0.8519], ["O", 0.842, 0.8337, 0.6959], ["Mg", 0.0706, 0.1287, 0.8286], ["O", 0.007, 0.0084, 0.6524], ["O", 0.2543, 0.8383, 0.756], ["O", 0.6776, 0.8275, 0.6508], ["O", 0.3471, 0.4852, 0.9175], ["O", 0.6661, 0.502, 0.6941], ["Al", 0.351, 0.4868, 0.8236], ["O", 0.6528, 0.3439, 0.9608], ["O", 0.8509, 0.1366, 0.959], ["O", 0.3282, 0.6432, 0.6508], ["Al", 0.6823, 0.1802, 0.669], ["O", 0.5731, 0.8767, 0.8543], ["Mg", 0.8301, 0.4947, 0.6732], ["O", 0.152, 0.3267, 0.964], ["Mg", 0.2617, 0.6847, 0.7791], ["O", 0.7187, 0.9958, 0.9072], ["Al", 0.1926, 0.1885, 0.8822], ["O", 0.2236, 0.4944, 0.6999], ["Al", 0.2659, 0.9746, 0.8398], ["Al", 0.8422, 0.8346, 0.8139], ["Al", 0.8454, 0.2535, 0.8258], ["Al", 0.1954, 0.0476, 0.9432], ["O", 0.8127, 0.4786, 0.758], ["Al", 0.4596, 0.4835, 0.8914], ["Al", 0.3698, 0.6476, 0.7177], ["O", 0.4002, 0.5493, 0.8595], ["Mg", 0.7657, 0.8509, 0.8902], ["Mg", 0.5217, 0.3406, 0.6689], ["O", 0.8281, 0.1713, 0.6494], ["O", 0.5167, 0.5659, 0.8069], ["Mg", 0.173, 0.1762, 0.6656], ["O", 0.1063, 0.7227, 0.913], ["O", 0.5737, 0.6927, 0.8983], ["O", 0.3289, 0.0441, 0.9156], ["O", 0.1822, 0.3491, 0.6508], ["Al", 0.8753, 0.5409, 0.7925], ["O", 0.2425, 0.9876, 0.702], ["O", 0.6978, 0.0655, 0.697], ["Al", 0.1606, 0.3247, 0.718], ["O", 0.8526, 0.2455, 0.8645], ["Mg", 0.0756, 0.5581, 0.8265], ["O", 0.8342, 0.6349, 0.9562], ["O", 0.6429, 0.8357, 0.9599], ["O", 0.903, 0.9783, 0.7506], ["O", 0.8221, 0.3299, 0.6947], ["O", 0.3675, 0.6292, 0.7548], ["Mg", 0.6818, 0.6727, 0.6712], ["Al", 0.1699, 0.6907, 0.8811], ["O", 0.2184, 0.5188, 0.8085], ["O", 0.0508, 0.3397, 0.9179], ["Mg", 0.6333, 0.3045, 0.7557], ["Mg", 0.6668, 0.0843, 0.8765], ["O", 0.7205, 0.895, 0.7993], ["O", 0.1288, 0.1325, 0.917], ["O", 0.0378, 0.0374, 0.9623], ["O", 0.1451, 0.332, 0.7546], ["Mg", 0.0102, 0.856, 0.8687], ["O", 0.7993, 0.6452, 0.8085], ["O", 0.9763, 0.2294, 0.8092], ["O", 0.9113, 0.8092, 0.905], ["O", 0.0586, 0.6309, 0.7877], ["Mg", 0.0029, 0.8378, 0.6723], ["Al", 0.3576, 0.0356, 0.6685], ["Al", 0.8382, 0.2078, 0.7168], ["O", 0.0755, 0.6912, 0.7046], ["Al", 0.1314, 0.3465, 0.7905], ["O", 0.2566, 0.3073, 0.8092], ["O", 0.85, 0.5173, 0.9025], ["O", 0.2637, 0.2582, 0.7026], ["Al", 0.6918, 0.4138, 0.8866], ["O", 0.4807, 0.1772, 0.6948], ["O", 0.6769, 0.3275, 0.6495], ["O", 0.3023, 0.6307, 0.9573]]}, "structure_after_r2scan": {"lattice_angstrom": [[9.567, 5.524, 0.0], [-9.567, 5.524, 0.0], [0.0, 0.0, 45.954]], "sites_fractional": [["Ga", 0.999, 0.5019, 0.611], ["Ga", 0.1702, 0.8367, 0.6112], ["Ga", 0.9957, 0.9972, 0.6115], ["Ga", 0.1669, 0.3359, 0.6093], ["Ga", 0.3336, 0.6655, 0.611], ["Ga", 0.3317, 0.1656, 0.6086], ["Ga", 0.4963, 0.4979, 0.6097], ["Ga", 0.6642, 0.8307, 0.6115], ["Ga", 0.4996, 0.0015, 0.6113], ["Ga", 0.667, 0.3312, 0.6092], ["Ga", 0.8336, 0.665, 0.6115], ["Ga", 0.8305, 0.1643, 0.609], ["N", 0.1671, 0.6683, 0.5972], ["N", 0.334, 0.0004, 0.596], ["N", 0.1634, 0.1658, 0.5968], ["N", 0.3326, 0.5003, 0.5955], ["N", 0.4982, 0.8342, 0.5975], ["N", 0.4997, 0.3326, 0.5963], ["N", 0.6657, 0.6635, 0.5969], ["N", 0.832, 0.998, 0.5965], ["N", 0.6646, 0.1645, 0.5956], ["N", 0.8328, 0.4993, 0.5964], ["N", 0.0011, 0.8334, 0.5975], ["N", 0.9991, 0.3343, 0.5967], ["Ga", 0.1669, 0.6671, 0.5546], ["Ga", 0.3336, 0.9995, 0.5539], ["Ga", 0.1656, 0.1662, 0.5542], ["Ga", 0.3335, 0.5004, 0.5537], ["Ga", 0.5, 0.8337, 0.5548], ["Ga", 0.5003, 0.3337, 0.5539], ["Ga", 0.667, 0.6665, 0.5545], ["Ga", 0.8333, 0.9994, 0.5543], ["Ga", 0.666, 0.166, 0.5537], ["Ga", 0.8336, 0.5004, 0.5542], ["Ga", 0.0003, 0.8334, 0.5547], ["Ga", 0.9999, 0.3339, 0.5542], ["N", 0.0, 0.5, 0.5401], ["N", 0.1667, 0.8333, 0.5401], ["N", 0.0, 0.0, 0.5401], ["N", 0.1667, 0.3333, 0.5401], ["N", 0.3333, 0.6667, 0.5401], ["N", 0.3333, 0.1667, 0.5401], ["N", 0.5, 0.5, 0.5401], ["N", 0.6667, 0.8333, 0.5401], ["N", 0.5, 0.0, 0.5401], ["N", 0.6667, 0.3333, 0.5401], ["N", 0.8333, 0.6667, 0.5401], ["N", 0.8333, 0.1667, 0.5401], ["Ga", 0.0, 0.5, 0.4975], ["Ga", 0.1667, 0.8333, 0.4975], ["Ga", 0.0, 0.0, 0.4975], ["Ga", 0.1667, 0.3333, 0.4975], ["Ga", 0.3333, 0.6667, 0.4975], ["Ga", 0.3333, 0.1667, 0.4975], ["Ga", 0.5, 0.5, 0.4975], ["Ga", 0.6667, 0.8333, 0.4975], ["Ga", 0.5, 0.0, 0.4975], ["Ga", 0.6667, 0.3333, 0.4975], ["Ga", 0.8333, 0.6667, 0.4975], ["Ga", 0.8333, 0.1667, 0.4975], ["N", 0.1667, 0.6667, 0.4836], ["N", 0.3333, 1.0, 0.4836], ["N", 0.1667, 0.1667, 0.4836], ["N", 0.3333, 0.5, 0.4836], ["N", 0.5, 0.8333, 0.4836], ["N", 0.5, 0.3333, 0.4836], ["N", 0.6667, 0.6667, 0.4836], ["N", 0.8333, 1.0, 0.4836], ["N", 0.6667, 0.1667, 0.4836], ["N", 0.8333, 0.5, 0.4836], ["N", 0.0, 0.8333, 0.4836], ["N", 1.0, 0.3333, 0.4836], ["Ga", 0.1667, 0.6667, 0.441], ["Ga", 0.3333, 1.0, 0.441], ["Ga", 0.1667, 0.1667, 0.441], ["Ga", 0.3333, 0.5, 0.441], ["Ga", 0.5, 0.8333, 0.441], ["Ga", 0.5, 0.3333, 0.441], ["Ga", 0.6667, 0.6667, 0.441], ["Ga", 0.8333, 1.0, 0.441], ["Ga", 0.6667, 0.1667, 0.441], ["Ga", 0.8333, 0.5, 0.441], ["Ga", 0.0, 0.8333, 0.441], ["Ga", 1.0, 0.3333, 0.441], ["N", 0.0, 0.5, 0.4271], ["N", 0.1667, 0.8333, 0.4271], ["N", 0.0, 0.0, 0.4271], ["N", 0.1667, 0.3333, 0.4271], ["N", 0.3333, 0.6667, 0.4271], ["N", 0.3333, 0.1667, 0.4271], ["N", 0.5, 0.5, 0.4271], ["N", 0.6667, 0.8333, 0.4271], ["N", 0.5, 0.0, 0.4271], ["N", 0.6667, 0.3333, 0.4271], ["N", 0.8333, 0.6667, 0.4271], ["N", 0.8333, 0.1667, 0.4271], ["Ga", 0.0, 0.5, 0.3845], ["Ga", 0.1667, 0.8333, 0.3845], ["Ga", 0.0, 0.0, 0.3845], ["Ga", 0.1667, 0.3333, 0.3845], ["Ga", 0.3333, 0.6667, 0.3845], ["Ga", 0.3333, 0.1667, 0.3845], ["Ga", 0.5, 0.5, 0.3845], ["Ga", 0.6667, 0.8333, 0.3845], ["Ga", 0.5, 0.0, 0.3845], ["Ga", 0.6667, 0.3333, 0.3845], ["Ga", 0.8333, 0.6667, 0.3845], ["Ga", 0.8333, 0.1667, 0.3845], ["N", 0.1667, 0.6667, 0.3706], ["N", 0.3333, 1.0, 0.3706], ["N", 0.1667, 0.1667, 0.3706], ["N", 0.3333, 0.5, 0.3706], ["N", 0.5, 0.8333, 0.3706], ["N", 0.5, 0.3333, 0.3706], ["N", 0.6667, 0.6667, 0.3706], ["N", 0.8333, 1.0, 0.3706], ["N", 0.6667, 0.1667, 0.3706], ["N", 0.8333, 0.5, 0.3706], ["N", 0.0, 0.8333, 0.3706], ["N", 1.0, 0.3333, 0.3706], ["H", 0.3333, 1.0, 0.3484], ["H", 0.1667, 0.1667, 0.3484], ["H", 0.3333, 0.5, 0.3484], ["H", 0.5, 0.8333, 0.3484], ["H", 0.6667, 0.6667, 0.3484], ["H", 0.6667, 0.1667, 0.3484], ["H", 0.8333, 0.5, 0.3484], ["H", 0.0, 0.8333, 0.3484], ["H", 1.0, 0.3333, 0.3484], ["Ga", 0.9987, 0.5004, 0.0071], ["Ga", 0.1684, 0.8436, 0.9982], ["Ga", 0.0009, 0.0016, 0.0012], ["Ga", 0.1704, 0.3313, 0.0027], ["Ga", 0.3275, 0.6601, 0.9973], ["Ga", 0.3357, 0.171, 0.0012], ["Ga", 0.506, 0.5022, 0.0009], ["Ga", 0.6633, 0.8294, 0.999], ["Ga", 0.5018, 0.9989, 0.9981], ["Ga", 0.6646, 0.3319, 1.0], ["Ga", 0.8354, 0.6694, 0.9983], ["Ga", 0.8353, 0.1631, 0.999], ["N", 0.1664, 0.6709, 0.0124], ["N", 0.3387, 0.002, 0.0138], ["N", 0.1682, 0.1664, 0.0161], ["N", 0.3362, 0.5015, 0.0139], ["N", 0.4935, 0.8285, 0.0126], ["N", 0.5024, 0.3354, 0.0153], ["N", 0.6731, 0.6712, 0.0145], ["N", 0.8308, 0.9971, 0.0141], ["N", 0.6697, 0.1662, 0.0128], ["N", 0.8317, 0.5004, 0.0139], ["N", 0.9996, 0.8329, 0.0136], ["N", 0.9986, 0.3322, 0.0142], ["Ga", 0.1693, 0.67, 0.0564], ["Ga", 0.3348, 0.0005, 0.056], ["Ga", 0.1672, 0.1661, 0.0574], ["Ga", 0.3347, 0.5011, 0.0564], ["Ga", 0.4992, 0.833, 0.0555], ["Ga", 0.4998, 0.3336, 0.0569], ["Ga", 0.6682, 0.6682, 0.0564], ["Ga", 0.8326, 0.9989, 0.0563], ["Ga", 0.6667, 0.1661, 0.0557], ["Ga", 0.8309, 0.5003, 0.057], ["Ga", 0.9996, 0.8329, 0.056], ["Ga", 0.9991, 0.3311, 0.0573], ["N", 0.0, 0.5, 0.0704], ["N", 0.1667, 0.8333, 0.0704], ["N", 0.0, 0.0, 0.0704], ["N", 0.1667, 0.3333, 0.0704], ["N", 0.3333, 0.6667, 0.0704], ["N", 0.3333, 0.1667, 0.0704], ["N", 0.5, 0.5, 0.0704], ["N", 0.6667, 0.8333, 0.0704], ["N", 0.5, 0.0, 0.0704], ["N", 0.6667, 0.3333, 0.0704], ["N", 0.8333, 0.6667, 0.0704], ["N", 0.8333, 0.1667, 0.0704], ["Ga", 0.0, 0.5, 0.113], ["Ga", 0.1667, 0.8333, 0.113], ["Ga", 0.0, 0.0, 0.113], ["Ga", 0.1667, 0.3333, 0.113], ["Ga", 0.3333, 0.6667, 0.113], ["Ga", 0.3333, 0.1667, 0.113], ["Ga", 0.5, 0.5, 0.113], ["Ga", 0.6667, 0.8333, 0.113], ["Ga", 0.5, 0.0, 0.113], ["Ga", 0.6667, 0.3333, 0.113], ["Ga", 0.8333, 0.6667, 0.113], ["Ga", 0.8333, 0.1667, 0.113], ["N", 0.1667, 0.6667, 0.127], ["N", 0.3333, 1.0, 0.127], ["N", 0.1667, 0.1667, 0.127], ["N", 0.3333, 0.5, 0.127], ["N", 0.5, 0.8333, 0.127], ["N", 0.5, 0.3333, 0.127], ["N", 0.6667, 0.6667, 0.127], ["N", 0.8333, 1.0, 0.127], ["N", 0.6667, 0.1667, 0.127], ["N", 0.8333, 0.5, 0.127], ["N", 0.0, 0.8333, 0.127], ["N", 1.0, 0.3333, 0.127], ["Ga", 0.1667, 0.6667, 0.1696], ["Ga", 0.3333, 1.0, 0.1696], ["Ga", 0.1667, 0.1667, 0.1696], ["Ga", 0.3333, 0.5, 0.1696], ["Ga", 0.5, 0.8333, 0.1696], ["Ga", 0.5, 0.3333, 0.1696], ["Ga", 0.6667, 0.6667, 0.1696], ["Ga", 0.8333, 1.0, 0.1696], ["Ga", 0.6667, 0.1667, 0.1696], ["Ga", 0.8333, 0.5, 0.1696], ["Ga", 0.0, 0.8333, 0.1696], ["Ga", 1.0, 0.3333, 0.1696], ["N", 0.0, 0.5, 0.1835], ["N", 0.1667, 0.8333, 0.1835], ["N", 0.0, 0.0, 0.1835], ["N", 0.1667, 0.3333, 0.1835], ["N", 0.3333, 0.6667, 0.1835], ["N", 0.3333, 0.1667, 0.1835], ["N", 0.5, 0.5, 0.1835], ["N", 0.6667, 0.8333, 0.1835], ["N", 0.5, 0.0, 0.1835], ["N", 0.6667, 0.3333, 0.1835], ["N", 0.8333, 0.6667, 0.1835], ["N", 0.8333, 0.1667, 0.1835], ["Ga", 0.0, 0.5, 0.2261], ["Ga", 0.1667, 0.8333, 0.2261], ["Ga", 0.0, 0.0, 0.2261], ["Ga", 0.1667, 0.3333, 0.2261], ["Ga", 0.3333, 0.6667, 0.2261], ["Ga", 0.3333, 0.1667, 0.2261], ["Ga", 0.5, 0.5, 0.2261], ["Ga", 0.6667, 0.8333, 0.2261], ["Ga", 0.5, 0.0, 0.2261], ["Ga", 0.6667, 0.3333, 0.2261], ["Ga", 0.8333, 0.6667, 0.2261], ["Ga", 0.8333, 0.1667, 0.2261], ["N", 0.1667, 0.6667, 0.24], ["N", 0.3333, 1.0, 0.24], ["N", 0.1667, 0.1667, 0.24], ["N", 0.3333, 0.5, 0.24], ["N", 0.5, 0.8333, 0.24], ["N", 0.5, 0.3333, 0.24], ["N", 0.6667, 0.6667, 0.24], ["N", 0.8333, 1.0, 0.24], ["N", 0.6667, 0.1667, 0.24], ["N", 0.8333, 0.5, 0.24], ["N", 0.0, 0.8333, 0.24], ["N", 1.0, 0.3333, 0.24], ["H", 0.3333, 1.0, 0.2622], ["H", 0.1667, 0.1667, 0.2622], ["H", 0.3333, 0.5, 0.2622], ["H", 0.5, 0.8333, 0.2622], ["H", 0.6667, 0.6667, 0.2622], ["H", 0.6667, 0.1667, 0.2622], ["H", 0.8333, 0.5, 0.2622], ["H", 0.0, 0.8333, 0.2622], ["H", 1.0, 0.3333, 0.2622], ["O", 0.0722, 0.51, 0.8675], ["Al", 0.2042, 0.8252, 0.7178], ["O", 0.0806, 0.2425, 0.8637], ["Al", 0.5521, 0.507, 0.7228], ["O", 0.196, 0.855, 0.652], ["Al", 0.6, 0.495, 0.8185], ["O", 0.458, 0.3378, 0.741], ["Al", 0.3272, 0.1599, 0.7214], ["O", 0.3256, 0.7487, 0.8931], ["Mg", 0.5, 0.1716, 0.9415], ["O", 0.7782, 0.1634, 0.7531], ["Al", 0.0031, 0.3333, 0.8799], ["Mg", 0.4923, 0.6461, 0.9387], ["O", 0.3243, 0.16, 0.6491], ["Al", 0.3295, 0.4972, 0.6675], ["Mg", 0.2779, 0.8405, 0.9287], ["Al", 0.9218, 0.6826, 0.9229], ["O", 0.1408, 0.033, 0.8568], ["O", 0.1745, 0.8817, 0.9593], ["Al", 0.0352, 0.9676, 0.7635], ["O", 0.3068, 0.0314, 0.805], ["O", 0.3386, 0.1726, 0.962], ["Mg", 0.5312, 0.6999, 0.7699], ["O", 0.8403, 0.6607, 0.6515], ["Al", 0.5689, 0.9195, 0.818], ["Mg", 0.1701, 0.6664, 0.6693], ["O", 0.8436, 0.414, 0.8196], ["Al", 0.4086, 0.1508, 0.8861], ["Al", 0.7455, 0.9969, 0.7632], ["O", 0.6525, 0.6533, 0.7455], ["O", 0.3536, 0.2755, 0.8796], ["O", 0.459, 0.5792, 0.7008], ["Al", 0.8099, 0.7993, 0.7329], ["O", 0.5914, 0.8744, 0.7471], ["O", 0.9883, 0.9523, 0.8011], ["Mg", 0.9612, 0.625, 0.743], ["O", 0.405, 0.0553, 0.8561], ["O", 0.9991, 0.5056, 0.6513], ["O", 0.4105, 0.8532, 0.7982], ["O", 0.5471, 0.5334, 0.9627], ["Al", 0.6648, 0.4911, 0.9441], ["O", 0.9601, 0.799, 0.7474], ["Al", 0.1997, 0.4543, 0.9372], ["O", 0.9763, 0.2091, 0.7016], ["O", 0.4752, 0.0865, 0.7534], ["O", 0.3381, 0.7886, 0.7053], ["O", 0.5008, 0.0372, 0.6514], ["Mg", 0.3422, 0.2605, 0.7791], ["Al", 0.0177, 0.174, 0.9423], ["Al", 0.356, 0.9569, 0.7765], ["O", 0.2082, 0.0967, 0.754], ["Mg", 0.8068, 0.9809, 0.6728], ["Mg", 0.5034, 0.1667, 0.821], ["O", 0.8335, 0.8614, 0.8505], ["Al", 0.4489, 0.7169, 0.8751], ["O", 0.5878, 0.225, 0.8953], ["Mg", 0.5219, 0.9691, 0.7232], ["O", 0.5314, 0.0155, 0.9568], ["Al", 0.6774, 0.9934, 0.9438], ["O", 0.6464, 0.107, 0.8205], ["O", 0.5596, 0.4417, 0.9122], ["O", 0.6093, 0.4566, 0.8556], ["Mg", 0.9874, 0.3358, 0.6683], ["O", 0.4706, 0.4805, 0.65], ["O", 0.5383, 0.3316, 0.7993], ["O", 0.1292, 0.7798, 0.8514], ["O", 0.8246, 0.8249, 0.6959], ["Mg", 0.0443, 0.1192, 0.828], ["O", 0.9968, 0.0002, 0.6523], ["O", 0.229, 0.8236, 0.7551], ["O", 0.6693, 0.8219, 0.6502], ["O", 0.3349, 0.4778, 0.9162], ["O", 0.6503, 0.4947, 0.6943], ["Al", 0.3255, 0.48, 0.8233], ["O", 0.6503, 0.3386, 0.9605], ["O", 0.8427, 0.1302, 0.9586], ["O", 0.3152, 0.6343, 0.6505], ["Al", 0.6733, 0.174, 0.6684], ["O", 0.5506, 0.8682, 0.8541], ["Mg", 0.8198, 0.4893, 0.6736], ["O", 0.1442, 0.3215, 0.9637], ["Mg", 0.2361, 0.6724, 0.779], ["O", 0.7019, 0.9887, 0.907], ["Al", 0.1714, 0.176, 0.8813], ["O", 0.2016, 0.4822, 0.6992], ["Al", 0.2384, 0.96, 0.8396], ["Al", 0.8172, 0.8251, 0.8137], ["Al", 0.8214, 0.2468, 0.826], ["Al", 0.1868, 0.0436, 0.943], ["O", 0.7869, 0.4686, 0.7584], ["Al", 0.4452, 0.4721, 0.8893], ["Al", 0.3465, 0.6357, 0.7174], ["O", 0.3768, 0.5414, 0.859], ["Mg", 0.7489, 0.8444, 0.8903], ["Mg", 0.5091, 0.3323, 0.6694], ["O", 0.8184, 0.1655, 0.649], ["O", 0.489, 0.5585, 0.8057], ["Mg", 0.1617, 0.1681, 0.6655], ["O", 0.0879, 0.7131, 0.9126], ["O", 0.5602, 0.6833, 0.8971], ["O", 0.3175, 0.0382, 0.9153], ["O", 0.1716, 0.3411, 0.6504], ["Al", 0.8485, 0.5326, 0.7929], ["O", 0.223, 0.9781, 0.7014], ["O", 0.6814, 0.0575, 0.6964], ["Al", 0.1421, 0.3136, 0.718], ["O", 0.8331, 0.2381, 0.8644], ["Mg", 0.0502, 0.5529, 0.8269], ["O", 0.8335, 0.6393, 0.9581], ["O", 0.6349, 0.8303, 0.9594], ["O", 0.8791, 0.9693, 0.7503], ["O", 0.8118, 0.3228, 0.6942], ["O", 0.3418, 0.6179, 0.7543], ["Mg", 0.6692, 0.6655, 0.6708], ["Al", 0.1518, 0.6804, 0.8811], ["O", 0.1921, 0.5111, 0.8084], ["O", 0.0386, 0.3328, 0.9179], ["Mg", 0.6098, 0.2945, 0.7563], ["Mg", 0.6499, 0.0781, 0.8767], ["O", 0.6968, 0.8862, 0.799], ["O", 0.1161, 0.1247, 0.9167], ["O", 0.0319, 0.0341, 0.9626], ["O", 0.1235, 0.3235, 0.7545], ["Mg", 0.9841, 0.8427, 0.8679], ["O", 0.7735, 0.6378, 0.808], ["O", 0.9513, 0.2231, 0.8089], ["O", 0.8966, 0.8064, 0.9052], ["O", 0.032, 0.6209, 0.7876], ["Mg", 0.9892, 0.8293, 0.6735], ["Al", 0.3451, 0.0278, 0.6686], ["Al", 0.8215, 0.1978, 0.7166], ["O", 0.0503, 0.6822, 0.7035], ["Al", 0.106, 0.339, 0.7903], ["O", 0.2312, 0.3008, 0.8089], ["O", 0.8109, 0.5125, 0.9097], ["O", 0.248, 0.2503, 0.7027], ["Al", 0.6678, 0.4131, 0.8878], ["O", 0.4627, 0.1669, 0.6955], ["O", 0.6662, 0.3217, 0.6496], ["O", 0.2937, 0.6229, 0.9572]]}, "definitions": "The barrier for holes is the channel's valence edge less the insulator's, and that for electrons is the insulator's conduction edge less the channel's. By our own rule, the glass's valence edge passes over one filled level for every 20 anions, which in oxides usually puts it 0.2 to 0.7 eV under the highest, and with nitrogen can put it further. Its conduction edge passes over up to as many empty levels that are spread over fewer than ten atoms.", "run_times": ["r²SCAN and HSE06 on the channel's crystal (4 atoms): 11 s on 16 vCPUs (Intel Xeon).", "melt, quench and vibrations of the glass with PET-MAD, 6 runs (131 atoms): 1,795 to 3,274 s each on 4 vCPUs (AMD EPYC, Intel Xeon).", "r²SCAN relaxation of the glass in the DFT code, 6 runs (131 atoms): 74 to 202 s each on 16 vCPUs (AMD EPYC, Intel Xeon).", "levels of the glass in the DFT code, once with HSE06 and twice with dielectric-dependent PBE0, 6 runs (131 atoms): 227 to 406 s each on 16 vCPUs (AMD EPYC).", "melt and quench of the insulator on the channel with PET-MAD, 10 runs (308 atoms): 915 to 2,084 s each on 16 vCPUs (AMD EPYC, Intel Xeon).", "r²SCAN relaxation of the stack in the DFT code, 10 runs (398 atoms): 268 to 1,074 s each on 16 vCPUs (AMD EPYC, Intel Xeon)."]}